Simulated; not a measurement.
{"formula": "BaNpS3", "space_group": "Pnma", "property": "refractive index and optical absorption", "method": {"name": "r²SCAN+rVV10 by independent particles, moved to HSE06's gap, without excitons, local fields, phonons or spin–orbit coupling", "program": "dft", "known_error": "We have no test on magnets, and in our tests on 54 other crystals with direct gaps over 1.2 eV, it missed the refractive index measured below the gap by 3% on average."}, "notes": ["Spin–orbit coupling, which is left out, splits a partly filled f shell, and may change the gap and this spectrum markedly.", "The onsets share the error of HSE06's gap. We have no test on such magnets, and in our tests on four magnetic dioxides of actinides HSE06 missed the measured gap by 0.3 eV on average.", "The remaining notes are on the crystal's structure and ground state.", "A partly filled 5f shell has several states in r²SCAN, and a calculation can end in one that is up to 0.1 eV per atom above the lowest, with another gap and another ranking of the magnetic orders.", "The ground state's moments on neptunium are the spins alone, without the orbital moments that spin–orbit coupling brings. The real moments on neptunium, and their order, may be quite different, or they may vanish.", "r²SCAN puts the filled 5f levels of neptunium too high and the empty ones too low, so the real gap may be much wider than r²SCAN's.", "With spin–orbit coupling a gap in r²SCAN+rVV10 is usually too narrow, so it needn't be nearer the real one than the gap without.", "r²SCAN+rVV10 can choose the wrong magnetic order, or give one to a crystal that really has none."], "caution": "Some of these results are doubtful; see the notes after them.", "values": {"refractive_index_at_long_wavelengths": 2.44, "electronic_permittivity": 5.95, "refractive_index_at_589_nm": 2.68, "refractive_index_at_589_nm_by_polarisation": {"along a": 2.72, "along b": 2.68, "along c": 2.65}, "birefringence_at_long_wavelengths": 0.025, "birefringence_at_589_nm": 0.067, "abbe_number": null, "onset_of_direct_absorption_at_1_per_μm_eV": 2.32, "onset_above_band_gap_eV": 0.21, "onset_of_direct_absorption_at_10_per_μm_eV": 2.73, "direct_absorption_at_589_nm_per_μm": 0, "efficiency_of_an_ideal_solar_cell_0.5_μm_thick_by_direct_absorption_percent": 15.1}, "structure": {"cell": {"a": 7.437, "b": 10.329, "c": 7.206}, "sites": [["Ba", "4c", 0.0591, 0.25, 0.4841], ["Np", "4a", 0, 0, 0], ["S", "4c", 0.48, 0.25, 0.5869], ["S", "8d", 0.2038, 0.5458, 0.7024]], "relaxed_in": "r²SCAN+rVV10", "starting_structure": "a guess, made by putting other elements into another crystal's structure, and relaxing or resizing it with learned potentials"}, "ground_state": {"method": "r²SCAN+rVV10", "program": "dft", "energy_above_hull_meV_per_atom": 0, "magnetic_order": "ferromagnetic"}, "notes_on_the_results": {"notes": ["Every transition is moved up by 1.32 eV, which makes the least direct gap 2.11 eV, as in HSE06. That is also its band gap.", "The transition across r²SCAN+rVV10's least direct gap, at Γ, is forbidden or nearly so: its Kane energy 2|p|²/m is under 0.01 eV. The first transition at that point whose mean Kane energy is 1 eV or more lies 1.31 eV higher.", "Some polarisation reaches 1 per μm at 2.25 eV, and at 2.43 eV all of them do, a spread of 0.18 eV. By axis, it is first reached at 2.25 eV along a, 2.33 eV along b and 2.43 eV along c.", "Up to 9 eV, the mean ε₂, smoothed by 0.1 eV, has peaks of 3.7 at 2.9 eV, 3.5 at 3.4 eV, 6.6 at 5.3 eV and 6.5 at 7.1 eV.", "The mean index rises by 0.3265 from 656 to 486 nm, for an Abbe number of 5.2, which doesn't count, since the crystal absorbs at or near those wavelengths.", "Sunlight (AM1.5G) offers 12.2 mA/cm² above the band gap of 2.11 eV, of which a film 500 nm thick on a mirror, with no reflection at its front, absorbs 9.1. With only the radiative loss of a perfect absorber with that gap, a film's efficiency would be 15.1%. That is as uncertain as the absorption near the edge.", "The shift exceeds the gap that it corrects, so the strength of the absorption near the edge is uncertain. Where that absorption is strong, the index is uncertain too, even at long wavelengths. In a magnet one shift for all transitions is crude, and those within an ion's own shell, which colour many such crystals, are missing. With Np, spin–orbit coupling could lower the edge by anything from almost nothing to about 1.2 eV, and no value from this spectrum is corrected for that. If p, d or f levels of Np form a band edge, spin–orbit coupling mixes them, which can brighten a weak or forbidden transition, though not one that parity forbids, and can shrink the spread between polarisations. r²SCAN+rVV10 misplaces the f levels of Np, so the transitions from or to them are unreliable."]}, "run_times": {"this_property": ["HSE06 single point with band energies (20 atoms, 18 k-points, bands at 6 k-points, spin-polarised): 18 min on 16 vCPUs (AMD EPYC).", "HSE06 single point with band energies (20 atoms, 18 k-points, bands at 6 k-points, spin-polarised): 8.2 min on 32 vCPUs (Intel Xeon).", "PBEsol+U single point, 2 runs (20 atoms, 4 k-points, spin-polarised): 29 s to 3.4 min each on 4 vCPUs (Intel Xeon).", "PBEsol+U search for the lowest filling of the orbitals (20 atoms, 4 k-points, spin-polarised, light settings): 5.5 min on 4 vCPUs (Intel Xeon).", "r²SCAN+rVV10 single point with independent-particle optics, 2 runs (20 atoms, 80 k-points, spin-polarised): 2.7 min (1 k-point for the optics, 99 empty bands) and 18 min (167 empty bands, k·p interpolation between the k-points) on 16 vCPUs (AMD EPYC).", "Together these used 15 vCPU-hours."]}}